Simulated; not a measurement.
{"formula": "LiSm2IrO6", "space_group": "P2_1/c", "property": "refractive index and optical absorption", "method": {"name": "r²SCAN by independent particles, moved to HSE06's gap, without excitons, local fields, phonons or spin–orbit coupling", "program": "our DFT code", "known_error": "We have no test on magnets or with 4f electrons held in the core, and in our tests on 54 other crystals with direct gaps over 1.2 eV, it missed the refractive index measured below the gap by 3% on average."}, "notes": ["Spin–orbit coupling, which is left out, may change the gap and this spectrum.", "Spin–orbit coupling, which is left out, may lower the onsets.", "The onsets share the error of HSE06's gap. In our one test on a magnet of a 4d or 5d metal HSE06's gap was about 2 eV wider than the measured one, and in 44 magnetic insulators of 3d metals it missed by 0.7 eV on average.", "The remaining notes are on the crystal's structure and ground state.", "Sm is calculated as trivalent, with its 4f electrons held in the core, so their moment and levels are left out. Its PAW file is pslibrary's, regenerated with an added f projector that was set by agreement with VASP.", "Sm's empty 4f level may really lie below the conduction band, and narrow the gap.", "The ground state's values with spin–orbit coupling are our DFT code's without it, plus the changes that VASP finds in r²SCAN, since our DFT code can't add it with our PAW files that hold 4f electrons in the core.", "The magnetic orders were compared without spin–orbit coupling, which is strong on Ir, and can change which is lowest.", "r²SCAN can choose the wrong magnetic order, or give one to a crystal that really has none."], "caution": "Some of these results are doubtful; see the notes after them.", "structure": {"cell": {"a": 5.336, "b": 5.72, "c": 9.215, "beta": 123.4}, "sites": [["Li", "2a", 0, 0, 0], ["Sm", "4e", 0.2269, 0.0755, 0.7453], ["Ir", "2d", 0.5, 0, 0.5], ["O", "4e", 0.1437, 0.1869, 0.4481], ["O", "4e", 0.2755, 0.7132, 0.4477], ["O", "4e", 0.3517, 0.032, 0.2503]], "relaxed_in": "r²SCAN", "starting_structure": "a measured one from the Crystallography Open Database"}, "values": {"refractive_index_at_long_wavelengths": 2.55, "electronic_permittivity": 6.49, "refractive_index_at_589_nm": 2.32, "refractive_index_at_589_nm_by_polarisation": {"at 56° from a": 2.01, "at 22° from c": 2.0, "along b": 2.92}, "birefringence_at_long_wavelengths": 0.234, "birefringence_at_589_nm": 0.92, "abbe_number": null, "onset_of_direct_absorption_at_1_per_μm_eV": 1.6, "onset_above_band_gap_eV": 0.08, "onset_of_direct_absorption_at_10_per_μm_eV": 1.66, "direct_absorption_at_589_nm_per_μm": 17, "efficiency_of_an_ideal_solar_cell_0.5_μm_thick_by_direct_absorption_percent": 27.1}, "ground_state": {"method": "r²SCAN", "program": "our DFT code", "energy_above_hull_meV_per_atom": 0, "magnetic_order_without_4f_moments": "antiferromagnetic"}, "notes_on_the_results": {"notes": ["Every transition is moved up by 1.22 eV, which makes the least direct gap 1.53 eV, as in HSE06. That is also its band gap, to within 0.02 eV.", "The transition across r²SCAN's least direct gap is forbidden or nearly so: its Kane energy 2|p|²/m is under 0.01 eV. No transition at that point up to 3.0 eV higher has a mean Kane energy of 1 eV.", "Some polarisation reaches 1 per μm at 1.57 eV, and at 1.66 eV all of them do, a spread of 0.09 eV. The first polarisation lies along b and the last at 8° from a, 90° apart.", "Up to 9 eV, the mean ε₂, smoothed, has 5 peaks, of which the lowest in energy and the most prominent are 8.6 at 1.8 eV, 3.1 at 2.5 eV, 4.7 at 3.7 eV and 5.3 at 7.3 eV.", "Light of 589 nm lies above the direct gap, so the index there is the real part of a complex one, which we haven't tested and which can change fast with the wavelength. The mean index rises by 0.4952 from 656 to 486 nm, for an Abbe number of 2.7, which doesn't count, since the crystal absorbs at or near those wavelengths.", "Sunlight (AM1.5G) offers 28.3 mA/cm² above the band gap of 1.52 eV, of which a film 500 nm thick on a mirror, with no reflection at its front, absorbs 24.2. With only the radiative loss of a perfect absorber with that gap, a film's efficiency would be 27.1%. That is as uncertain as the absorption near the edge.", "The shift exceeds the gap that it corrects, so the strength of the absorption near the edge is uncertain. Where that absorption is strong, the index is uncertain too, even at long wavelengths. In a magnet one shift for all transitions is crude, and those within an ion's own shell, which colour many such crystals, are missing. If p, d or f levels of Ir form a band edge, spin–orbit coupling mixes them, which can brighten a weak or forbidden transition, though not one that parity forbids, and can shrink the spread between polarisations. The 4f electrons of Sm are held in the core, so every transition from or to them is missing, and the real crystal can absorb light below these onsets.", "HSE06 can hold up moments and open a false gap in a compound of a 4d or 5d metal that is really a metal, as many ruthenates and molybdates are.", "The remaining notes are on the crystal's structure and ground state.", "The ground state's band edges weren't searched for again with spin–orbit coupling, so its gap with that may be too wide.", "Without a U, the gap in r²SCAN of a compound with moments on an open d shell can be several times too narrow.", "By the formula's charges, its Ir has four 5d electrons, and in an octahedron spin–orbit coupling usually leaves such an ion with no moment (J = 0). So the real crystal may well have no moments on Ir, and no order of them. In our tests K₂OsBr₆ and Ba₂YIrO₆ kept their moments even with the coupling, though both are really non-magnetic (Warzanowski et al., doi:10.1103/PhysRevB.108.125120, 2023; and Hammerath et al., arXiv:1707.06027, 2017)."]}, "run_times": {"this_property": ["Our DFT code, HSE06 single point with band energies (40 atoms, 16 k-points, bands at 5 k-points, spin-polarised): 20 min on 16 vCPUs (AMD EPYC).", "Our DFT code, r²SCAN single point with independent-particle optics, 2 runs (40 atoms, 96 k-points, spin-polarised): 94 s (1 k-point for the optics, 105 empty bands) and 78 min (167 empty bands) on 16 vCPUs (AMD EPYC).", "Together these used 26 vCPU-hours."]}}